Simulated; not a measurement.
{"formula": "C13H16AgBrN2", "space_group": "P-1", "property": "refractive index and optical absorption", "method": {"name": "r²SCAN+rVV10 by independent particles, moved to HSE06's gap, without excitons, local fields, phonons or spin–orbit coupling", "program": "dft", "known_error": "In our tests on three crystals of molecules or rare-gas atoms the refractive index was 6 to 9% too high, partly because their relaxed cells are denser than the measured ones."}, "notes": ["Local fields, which are strong in a molecule or a molecular ion, would lower the index most along its bonds, and can halve the birefringence.", "The onsets rest on HSE06's gap, which is too narrow in such crystals, and leave out excitons, which lower a real edge and so take back much of that error, or reverse it. In our two tests, that gap lay 0.3 and 0.4 eV above the measured edge of absorption.", "Coordinates of k are in the reciprocal axes of the conventional cell.", "The remaining notes are on the crystal's structure and ground state.", "r²SCAN+rVV10 puts Cu's and Ag's filled d levels too high, so such a compound's gap is typically 0.6 to 1.1 eV too narrow, and can close."], "structure": {"cell": {"a": 8.039, "b": 9.325, "c": 10.105, "alpha": 84.2, "beta": 72.64, "gamma": 67.39}, "sites": [["Ag", "2i", 0.2432, 0.0962, 0.105], ["C", "2i", 0.0008, 0.2859, 0.1916], ["C", "2i", 0.0083, 0.1288, 0.6463], ["C", "2i", 0.0157, 0.2687, 0.434], ["C", "2i", 0.0774, 0.803, 0.4577], ["C", "2i", 0.1103, 0.6267, 0.018], ["C", "2i", 0.183, 0.1275, 0.6427], ["C", "2i", 0.1877, 0.2769, 0.4298], ["C", "2i", 0.238, 0.5368, 0.6553], ["C", "2i", 0.2644, 0.8075, 0.4503], ["C", "2i", 0.2736, 0.5084, 0.7802], ["C", "2i", 0.2772, 0.0456, 0.7513], ["C", "2i", 0.2699, 0.2024, 0.5339], ["C", "2i", 0.2777, 0.3678, 0.3215], ["N", "2i", 0.0696, 0.6622, 0.6743], ["N", "2i", 0.1258, 0.6173, 0.8717], ["H", "2i", -0.0378, 0.6754, 0.0754], ["H", "2i", 0.0627, 0.9279, 0.2694], ["H", "2i", 0.1751, 0.51, 0.0543], ["H", "2i", 0.1817, 0.6996, 0.0336], ["H", "2i", 0.1794, 0.4875, 0.3183], ["H", "2i", 0.1805, 1.0145, 0.8396], ["H", "2i", 0.2791, 0.8134, 0.5533], ["H", "2i", 0.3137, 0.4793, 0.5562], ["H", "2i", 0.2829, 0.9078, 0.3916], ["H", "2i", 0.3359, 0.1161, 0.7892], ["H", "2i", 0.3786, 0.7037, 0.3968], ["H", "2i", 0.3245, 0.3173, 0.2176], ["H", "2i", 0.3862, 0.4197, 0.8133], ["H", "2i", 0.4013, 0.3713, 0.3431], ["H", "2i", 0.405, 0.2043, 0.5311], ["H", "2i", 0.3955, 0.938, 0.7101], ["Br", "2i", 0.4458, 0.8125, 0.0447]], "relaxed_in": "r²SCAN+rVV10", "starting_structure": "a measured one from the Crystallography Open Database"}, "values": {"refractive_index_at_long_wavelengths": 1.76, "electronic_permittivity": 3.09, "refractive_index_at_589_nm": 1.8, "refractive_index_at_589_nm_by_polarisation": {"at 22° from b": 1.69, "at 45° from a": 1.82, "at 40° from c": 1.87}, "birefringence_at_long_wavelengths": 0.162, "birefringence_at_589_nm": 0.18, "abbe_number": 27, "onset_of_direct_absorption_at_1_per_μm_eV": 4.5, "onset_above_band_gap_eV": 0.05, "onset_of_direct_absorption_at_10_per_μm_eV": 5.0, "direct_absorption_at_589_nm_per_μm": 0, "efficiency_of_an_ideal_solar_cell_0.5_μm_thick_by_direct_absorption_percent": 0.0}, "ground_state": {"method": "r²SCAN+rVV10", "program": "dft", "energy_above_hull_meV_per_atom": 172, "magnetic_order": "none"}, "notes_on_the_results": {"notes": ["Every transition is moved up by 0.92 eV, which makes the least direct gap 4.49 eV, as in HSE06. The band gap in HSE06 is 4.45 eV, and without phonons nothing is absorbed between the two.", "The transition across r²SCAN+rVV10's least direct gap, at the zone-boundary point k = (0.5, 0, 0.5), is forbidden or nearly so: its Kane energy 2|p|²/m is under 0.01 eV. The first transition at that point whose mean Kane energy is 1 eV or more lies 0.49 eV higher.", "Some polarisation reaches 1 per μm at 4.49 eV, and at 5.04 eV all of them do, a spread of 0.55 eV. The first polarisation lies at 24° from a and the last at 31° from c, 69° apart.", "Up to 11 eV, the mean ε₂, smoothed by 0.1 eV, has peaks of 5.0 at 5.8 eV and 2.1 at 7.2 eV."]}, "run_times": {"this_property": ["HSE06 single point with band energies (66 atoms, 12 k-points, bands at 6 k-points): 61 s on 32 vCPUs (Intel Xeon).", "r²SCAN+rVV10 single point with independent-particle optics (66 atoms, 36 k-points, 265 bands, k·p interpolation between the k-points): 45 s on 16 vCPUs (AMD EPYC).", "r²SCAN+rVV10 single point with independent-particle optics (66 atoms, 36 k-points, 1 k-point for the optics, 100 empty bands): 1.8 min on 16 vCPUs (Intel Xeon).", "Together these used 73 vCPU-minutes."]}}